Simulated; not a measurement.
{"material": "amorphous La₀.₆Hf₀.₄O₁.₇ on 4H-SiC", "family": "amorphous insulators on GaN and silicon carbide", "design": {"channel": "4H-SiC", "host": "La", "guest": "Hf", "share": 0.4, "nitrogen": 0}, "what": "one periodic stack of amorphous La₀.₆Hf₀.₄O₁.₇ and 4H-SiC(0001), with two interfaces", "formula": "Hf13La20C120H24O68Si120", "method": "Quenched from the melt with the learned potential PET-MAD, and partly relaxed in r²SCAN with the channel's inner planes held. The barriers use this stack's line-up, HSE06 edges for the channel, and dielectric-dependent PBE0 edges for the vibrating glass. The channel is two mirrored halves, whose backs are capped with hydrogen and face each other across a gap.", "check_against_measurements": {"summary": "Barriers for holes were compared with 18 photoemission values from three groups, mostly of simple oxides on GaN. A change of insulator within one group's values was 0.63 eV off, against 1.03 eV for predicting no change, but among the metal oxides alone it was hardly better than predicting no change. Barriers for electrons failed the same check (1.6 eV off, no better than no change), and oxynitrides, the interface's own dipole and the other properties are unchecked.", "properties": {"barrier for holes": {"bar": "missed, with an error in a change of 0.63 eV, where 0.5 was allowed and predicting no change gives 1.03", "least_change_taken_as_resolved": "0.65 eV"}}, "failed": {"barrier for electrons": "an error in a change of 1.63 eV, against a bar of 0.50 and 1.60 for predicting no change"}}, "known_limit": "Against 12 measured cases on GaN and SiC, ten of this method's conduction edges were within about 0.8 eV, as often high as low. MgO's was about 3 eV too low, and that of an oxide of Al and Ti 1.5 eV too high. So a change in the barrier for electrons between insulators was no better than predicting none.", "caveats": ["By our own rule, a cell is partly crystallised if its cations' strongest Bragg peak is over half a perfect crystal's. Glassy ones have 0.15 to 0.4 of it, and some lie between.", "The hybrid's gaps of these glasses can miss those of real films by about 2 eV either way. Silica's is 9.9 eV against a measured 8.9 (Afanas'ev and Stesmans, 2000), and MgO's barriers on GaN are 2.3 eV for holes and 0.1 for electrons, against a measured 1.2 and 2.8 (Supardan and colleagues, 2019)."], "quench_ps": 13.8, "partly_crystallised": false, "strongest_bragg_peak_of_the_cations": 0.35, "barriers_ev": {"electrons": 0.812, "holes": 1.719}, "r2scan_gap_at_one_k_point_ev": 2.651, "largest_force_left_ev_angstrom": 0.131, "structure_from_learned_potential": {"lattice_angstrom": [[9.228, 5.328, 0.0], [-9.228, 5.328, 0.0], [0.0, 0.0, 45.238]], "sites_fractional": [["Si", 0.0001, 0.5027, 0.6033], ["Si", 0.1652, 0.8347, 0.6072], ["Si", 0.9965, 0.0027, 0.6064], ["Si", 0.1678, 0.3339, 0.6065], ["Si", 0.3318, 0.6654, 0.6074], ["Si", 0.3333, 0.1669, 0.608], ["Si", 0.4981, 0.5018, 0.6069], ["Si", 0.6653, 0.8349, 0.6026], ["Si", 0.5019, 0.0014, 0.6071], ["Si", 0.6687, 0.3391, 0.6066], ["Si", 0.8339, 0.6704, 0.6039], ["Si", 0.8314, 0.1678, 0.6031], ["C", 0.1678, 0.6691, 0.5922], ["C", 0.334, 0.001, 0.5933], ["C", 0.1669, 0.1677, 0.593], ["C", 0.3323, 0.5001, 0.5926], ["C", 0.4969, 0.833, 0.592], ["C", 0.4995, 0.3353, 0.5933], ["C", 0.6648, 0.6662, 0.5915], ["C", 0.8321, 0.0019, 0.5905], ["C", 0.6654, 0.1701, 0.5921], ["C", 0.8335, 0.5031, 0.5911], ["C", 0.0004, 0.8372, 0.5922], ["C", 0.0015, 0.3346, 0.5917], ["Si", 0.1675, 0.6677, 0.5503], ["Si", 0.3334, 0.0003, 0.551], ["Si", 0.1671, 0.1669, 0.5507], ["Si", 0.3331, 0.4998, 0.5505], ["Si", 0.4986, 0.8332, 0.5502], ["Si", 0.4995, 0.3334, 0.5509], ["Si", 0.6658, 0.6659, 0.5497], ["Si", 0.8334, 0.0003, 0.5493], ["Si", 0.6656, 0.1671, 0.5502], ["Si", 0.8331, 0.5004, 0.5496], ["Si", 0.0006, 0.8344, 0.5503], ["Si", 0.0008, 0.3335, 0.5497], ["C", 0.1667, 0.5, 0.5363], ["C", 0.3333, 0.8333, 0.5363], ["C", 0.1667, 1.0, 0.5363], ["C", 0.3333, 0.3333, 0.5363], ["C", 0.5, 0.6667, 0.5363], ["C", 0.5, 0.1667, 0.5363], ["C", 0.6667, 0.5, 0.5363], ["C", 0.8333, 0.8333, 0.5363], ["C", 0.6667, 1.0, 0.5363], ["C", 0.8333, 0.3333, 0.5363], ["C", 0.0, 0.6667, 0.5363], ["C", 0.0, 0.1667, 0.5363], ["Si", 0.1667, 0.5, 0.4945], ["Si", 0.3333, 0.8333, 0.4945], ["Si", 0.1667, 1.0, 0.4945], ["Si", 0.3333, 0.3333, 0.4945], ["Si", 0.5, 0.6667, 0.4945], ["Si", 0.5, 0.1667, 0.4945], ["Si", 0.6667, 0.5, 0.4945], ["Si", 0.8333, 0.8333, 0.4945], ["Si", 0.6667, 1.0, 0.4945], ["Si", 0.8333, 0.3333, 0.4945], ["Si", 0.0, 0.6667, 0.4945], ["Si", 0.0, 0.1667, 0.4945], ["C", 0.1667, 0.6667, 0.4805], ["C", 0.3333, 0.0, 0.4805], ["C", 0.1667, 0.1667, 0.4805], ["C", 0.3333, 0.5, 0.4805], ["C", 0.5, 0.8333, 0.4805], ["C", 0.5, 0.3333, 0.4805], ["C", 0.6667, 0.6667, 0.4805], ["C", 0.8333, 0.0, 0.4805], ["C", 0.6667, 0.1667, 0.4805], ["C", 0.8333, 0.5, 0.4805], ["C", 0.0, 0.8333, 0.4805], ["C", 0.0, 0.3333, 0.4805], ["Si", 0.1667, 0.6667, 0.4388], ["Si", 0.3333, 0.0, 0.4388], ["Si", 0.1667, 0.1667, 0.4388], ["Si", 0.3333, 0.5, 0.4388], ["Si", 0.5, 0.8333, 0.4388], ["Si", 0.5, 0.3333, 0.4388], ["Si", 0.6667, 0.6667, 0.4388], ["Si", 0.8333, 0.0, 0.4388], ["Si", 0.6667, 0.1667, 0.4388], ["Si", 0.8333, 0.5, 0.4388], ["Si", 0.0, 0.8333, 0.4388], ["Si", 0.0, 0.3333, 0.4388], ["C", 1.0, 0.5, 0.425], ["C", 0.1667, 0.8333, 0.425], ["C", 0.0, 0.0, 0.425], ["C", 0.1667, 0.3333, 0.425], ["C", 0.3333, 0.6667, 0.425], ["C", 0.3333, 0.1667, 0.425], ["C", 0.5, 0.5, 0.425], ["C", 0.6667, 0.8333, 0.425], ["C", 0.5, 1.0, 0.425], ["C", 0.6667, 0.3333, 0.425], ["C", 0.8333, 0.6667, 0.425], ["C", 0.8333, 0.1667, 0.425], ["Si", 1.0, 0.5, 0.3831], ["Si", 0.1667, 0.8333, 0.3831], ["Si", 0.0, 0.0, 0.3831], ["Si", 0.1667, 0.3333, 0.3831], ["Si", 0.3333, 0.6667, 0.3831], ["Si", 0.3333, 0.1667, 0.3831], ["Si", 0.5, 0.5, 0.3831], ["Si", 0.6667, 0.8333, 0.3831], ["Si", 0.5, 1.0, 0.3831], ["Si", 0.6667, 0.3333, 0.3831], ["Si", 0.8333, 0.6667, 0.3831], ["Si", 0.8333, 0.1667, 0.3831], ["C", 0.1667, 0.6667, 0.3692], ["C", 0.3333, 0.0, 0.3692], ["C", 0.1667, 0.1667, 0.3692], ["C", 0.3333, 0.5, 0.3692], ["C", 0.5, 0.8333, 0.3692], ["C", 0.5, 0.3333, 0.3692], ["C", 0.6667, 0.6667, 0.3692], ["C", 0.8333, 0.0, 0.3692], ["C", 0.6667, 0.1667, 0.3692], ["C", 0.8333, 0.5, 0.3692], ["C", 0.0, 0.8333, 0.3692], ["C", 0.0, 0.3333, 0.3692], ["H", 0.1667, 0.6667, 0.3456], ["H", 0.3333, 0.0, 0.3456], ["H", 0.1667, 0.1667, 0.3456], ["H", 0.3333, 0.5, 0.3456], ["H", 0.5, 0.8333, 0.3456], ["H", 0.5, 0.3333, 0.3456], ["H", 0.6667, 0.6667, 0.3456], ["H", 0.8333, 0.0, 0.3456], ["H", 0.6667, 0.1667, 0.3456], ["H", 0.8333, 0.5, 0.3456], ["H", 0.0, 0.8333, 0.3456], ["H", 0.0, 0.3333, 0.3456], ["Si", 0.9936, 0.4911, 0.0017], ["Si", 0.1714, 0.8467, 0.003], ["Si", 0.994, 0.9995, 0.0], ["Si", 0.169, 0.3354, 0.9972], ["Si", 0.3306, 0.6704, 0.0003], ["Si", 0.3368, 0.1676, 0.997], ["Si", 0.5069, 0.5022, 0.9979], ["Si", 0.6651, 0.8282, 0.0008], ["Si", 0.5024, 0.9989, 0.9996], ["Si", 0.6685, 0.3355, 0.999], ["Si", 0.8438, 0.6695, 0.0013], ["Si", 0.8326, 0.1628, 0.9988], ["C", 0.1614, 0.6676, 0.0133], ["C", 0.3407, 0.0067, 0.0144], ["C", 0.1679, 0.1673, 0.0114], ["C", 0.3361, 0.5026, 0.0117], ["C", 0.4993, 0.8321, 0.014], ["C", 0.5007, 0.3337, 0.0123], ["C", 0.6716, 0.6653, 0.0136], ["C", 0.8296, 0.9984, 0.0142], ["C", 0.6689, 0.1682, 0.0127], ["C", 0.8326, 0.4977, 0.0147], ["C", 0.0023, 0.8393, 0.0152], ["C", 0.0007, 0.3288, 0.0132], ["Si", 0.1655, 0.6667, 0.0558], ["Si", 0.3352, 0.0021, 0.0559], ["Si", 0.1673, 0.1671, 0.0546], ["Si", 0.334, 0.5002, 0.0548], ["Si", 0.4998, 0.8331, 0.0558], ["Si", 0.4998, 0.3331, 0.0549], ["Si", 0.6672, 0.666, 0.0555], ["Si", 0.8327, 0.0, 0.0558], ["Si", 0.6672, 0.1671, 0.0552], ["Si", 0.8326, 0.4991, 0.0561], ["Si", 0.0001, 0.8347, 0.0564], ["Si", 0.0001, 0.3319, 0.0555], ["C", 0.1667, 0.5, 0.0695], ["C", 0.3333, 0.8333, 0.0695], ["C", 0.1667, 1.0, 0.0695], ["C", 0.3333, 0.3333, 0.0695], ["C", 0.5, 0.6667, 0.0695], ["C", 0.5, 0.1667, 0.0695], ["C", 0.6667, 0.5, 0.0695], ["C", 0.8333, 0.8333, 0.0695], ["C", 0.6667, 1.0, 0.0695], ["C", 0.8333, 0.3333, 0.0695], ["C", 0.0, 0.6667, 0.0695], ["C", 0.0, 0.1667, 0.0695], ["Si", 0.1667, 0.5, 0.1113], ["Si", 0.3333, 0.8333, 0.1113], ["Si", 0.1667, 1.0, 0.1113], ["Si", 0.3333, 0.3333, 0.1113], ["Si", 0.5, 0.6667, 0.1113], ["Si", 0.5, 0.1667, 0.1113], ["Si", 0.6667, 0.5, 0.1113], ["Si", 0.8333, 0.8333, 0.1113], ["Si", 0.6667, 1.0, 0.1113], ["Si", 0.8333, 0.3333, 0.1113], ["Si", 0.0, 0.6667, 0.1113], ["Si", 0.0, 0.1667, 0.1113], ["C", 0.1667, 0.6667, 0.1253], ["C", 0.3333, 0.0, 0.1253], ["C", 0.1667, 0.1667, 0.1253], ["C", 0.3333, 0.5, 0.1253], ["C", 0.5, 0.8333, 0.1253], ["C", 0.5, 0.3333, 0.1253], ["C", 0.6667, 0.6667, 0.1253], ["C", 0.8333, 0.0, 0.1253], ["C", 0.6667, 0.1667, 0.1253], ["C", 0.8333, 0.5, 0.1253], ["C", 0.0, 0.8333, 0.1253], ["C", 0.0, 0.3333, 0.1253], ["Si", 0.1667, 0.6667, 0.167], ["Si", 0.3333, 0.0, 0.167], ["Si", 0.1667, 0.1667, 0.167], ["Si", 0.3333, 0.5, 0.167], ["Si", 0.5, 0.8333, 0.167], ["Si", 0.5, 0.3333, 0.167], ["Si", 0.6667, 0.6667, 0.167], ["Si", 0.8333, 0.0, 0.167], ["Si", 0.6667, 0.1667, 0.167], ["Si", 0.8333, 0.5, 0.167], ["Si", 0.0, 0.8333, 0.167], ["Si", 0.0, 0.3333, 0.167], ["C", 1.0, 0.5, 0.1808], ["C", 0.1667, 0.8333, 0.1808], ["C", 0.0, 0.0, 0.1808], ["C", 0.1667, 0.3333, 0.1808], ["C", 0.3333, 0.6667, 0.1808], ["C", 0.3333, 0.1667, 0.1808], ["C", 0.5, 0.5, 0.1808], ["C", 0.6667, 0.8333, 0.1808], ["C", 0.5, 1.0, 0.1808], ["C", 0.6667, 0.3333, 0.1808], ["C", 0.8333, 0.6667, 0.1808], ["C", 0.8333, 0.1667, 0.1808], ["Si", 1.0, 0.5, 0.2226], ["Si", 0.1667, 0.8333, 0.2226], ["Si", 0.0, 0.0, 0.2226], ["Si", 0.1667, 0.3333, 0.2226], ["Si", 0.3333, 0.6667, 0.2226], ["Si", 0.3333, 0.1667, 0.2226], ["Si", 0.5, 0.5, 0.2226], ["Si", 0.6667, 0.8333, 0.2226], ["Si", 0.5, 1.0, 0.2226], ["Si", 0.6667, 0.3333, 0.2226], ["Si", 0.8333, 0.6667, 0.2226], ["Si", 0.8333, 0.1667, 0.2226], ["C", 0.1667, 0.6667, 0.2366], ["C", 0.3333, 0.0, 0.2366], ["C", 0.1667, 0.1667, 0.2366], ["C", 0.3333, 0.5, 0.2366], ["C", 0.5, 0.8333, 0.2366], ["C", 0.5, 0.3333, 0.2366], ["C", 0.6667, 0.6667, 0.2366], ["C", 0.8333, 0.0, 0.2366], ["C", 0.6667, 0.1667, 0.2366], ["C", 0.8333, 0.5, 0.2366], ["C", 0.0, 0.8333, 0.2366], ["C", 0.0, 0.3333, 0.2366], ["H", 0.1667, 0.6667, 0.2602], ["H", 0.3333, 0.0, 0.2602], ["H", 0.1667, 0.1667, 0.2602], ["H", 0.3333, 0.5, 0.2602], ["H", 0.5, 0.8333, 0.2602], ["H", 0.5, 0.3333, 0.2602], ["H", 0.6667, 0.6667, 0.2602], ["H", 0.8333, 0.0, 0.2602], ["H", 0.6667, 0.1667, 0.2602], ["H", 0.8333, 0.5, 0.2602], ["H", 0.0, 0.8333, 0.2602], ["H", 0.0, 0.3333, 0.2602], ["La", 0.3284, 0.8451, 0.6767], ["O", 0.9234, 0.161, 0.6942], ["La", 0.3071, 0.3667, 0.7564], ["O", 0.3405, 0.1597, 0.9603], ["O", 0.5519, 0.4728, 0.7684], ["O", 0.5, 0.068, 0.8733], ["Hf", 0.3661, 0.353, 0.8645], ["O", 0.6913, 0.9011, 0.8469], ["O", 0.4992, 0.5182, 0.6438], ["O", 0.3413, 0.3365, 0.6955], ["La", 0.5315, 0.8042, 0.7426], ["La", 0.0838, 0.6512, 0.8747], ["O", 0.8931, 0.8691, 0.8099], ["O", 0.8316, 0.1513, 0.9617], ["Hf", 0.5591, 0.9077, 0.8751], ["Hf", 0.3361, 0.5108, 0.6805], ["O", 0.1595, 0.828, 0.6431], ["O", 0.5898, 0.7973, 0.9081], ["O", 0.9996, 0.1818, 0.8086], ["La", 0.7373, 0.5442, 0.9287], ["O", 0.3565, 0.7648, 0.8583], ["La", 0.7974, 0.622, 0.7405], ["O", 0.8795, 0.6726, 0.966], ["Hf", 0.2422, 0.9729, 0.7459], ["O", 0.8409, 0.361, 0.6906], ["O", 0.6825, 0.3588, 0.6425], ["Hf", 0.9688, 0.3461, 0.7985], ["O", 0.7672, 0.2673, 0.8147], ["O", 0.2144, 0.1433, 0.8611], ["O", 0.3097, 0.6805, 0.9642], ["La", 0.9618, 0.016, 0.8502], ["O", 0.4674, 0.7242, 0.7912], ["O", 0.7036, 0.0805, 0.9072], ["O", 0.0847, 0.8489, 0.852], ["O", 0.1446, 0.499, 0.6892], ["O", 0.995, 0.6645, 0.7027], ["O", 0.9588, 0.3008, 0.7522], ["O", 0.7191, 0.0357, 0.7555], ["O", 0.8036, 0.8657, 0.6914], ["O", 0.9894, 0.4947, 0.6401], ["La", 0.6952, 0.3422, 0.8578], ["O", 0.5386, 0.4046, 0.8921], ["O", 0.5158, 0.9993, 0.6432], ["O", 0.9316, 0.0179, 0.9066], ["O", 0.675, 0.3449, 0.9621], ["O", 0.9826, 0.009, 0.6419], ["La", 0.5439, 0.1543, 0.9296], ["O", 0.2436, 0.3766, 0.8968], ["O", 0.5155, 0.7017, 0.689], ["O", 0.4746, 0.2787, 0.8335], ["O", 0.6724, 0.8375, 0.6391], ["La", 0.6375, 0.6784, 0.8135], ["O", 0.7603, 0.5506, 0.8297], ["Hf", 0.7742, 0.197, 0.7276], ["La", 0.9269, 0.0089, 0.7672], ["O", 0.6963, 0.5341, 0.6915], ["O", 0.1684, 0.3446, 0.9608], ["O", 0.1642, 0.3389, 0.644], ["Hf", 0.293, 0.6373, 0.8173], ["O", 0.1886, 0.486, 0.7836], ["O", 0.6347, 0.2656, 0.7338], ["Hf", 0.8773, 0.5483, 0.6704], ["O", 0.8284, 0.6696, 0.6409], ["Hf", 0.7634, 0.9671, 0.9338], ["La", 0.9889, 0.7077, 0.8068], ["La", 0.0084, 0.3266, 0.9239], ["O", 0.331, 0.5467, 0.7277], ["O", 0.3615, 0.0923, 0.7791], ["O", 0.389, 0.5147, 0.8371], ["O", 0.9013, 0.5104, 0.771], ["La", 0.1275, 0.0079, 0.9293], ["O", 0.5068, 0.9965, 0.9635], ["O", 0.309, 0.0379, 0.7017], ["O", 0.1822, 0.8694, 0.9666], ["O", 0.168, 0.582, 0.9153], ["O", 0.3337, 0.1682, 0.6441], ["O", 0.727, 0.773, 0.7589], ["La", 0.322, 0.0147, 0.8355], ["O", 0.3282, 0.6561, 0.6434], ["O", 0.0603, 0.5078, 0.8313], ["O", 0.9865, 0.4792, 0.9646], ["Hf", 0.1171, 0.6763, 0.9483], ["O", 0.8341, 0.1688, 0.6399], ["La", 0.5221, 0.2616, 0.6837], ["La", 0.1368, 0.0932, 0.6821], ["Hf", 0.6744, 0.6864, 0.6684], ["O", 0.659, 0.817, 0.9648], ["O", 0.0386, 0.8293, 0.7579], ["Hf", 0.991, 0.334, 0.6671], ["O", 0.0486, 0.7602, 0.9161], ["O", 0.523, 0.5087, 0.9616], ["O", 0.624, 0.0241, 0.699], ["O", 0.8533, 0.4441, 0.8999], ["O", 0.1549, 0.1124, 0.7388], ["O", 0.3048, 0.8218, 0.7328], ["Hf", 0.748, 0.9997, 0.6708], ["La", 0.1164, 0.5746, 0.739], ["O", 0.9695, 0.9891, 0.9638], ["La", 0.3912, 0.5702, 0.9289], ["La", 0.6016, 0.2988, 0.785], ["O", 0.2368, 0.7842, 0.8045]]}, "structure_after_r2scan": {"lattice_angstrom": [[9.228, 5.328, 0.0], [-9.228, 5.328, 0.0], [0.0, 0.0, 45.238]], "sites_fractional": [["Si", 0.0007, 0.5008, 0.6034], ["Si", 0.1655, 0.8339, 0.6074], ["Si", 0.9956, 0.0009, 0.6065], ["Si", 0.1694, 0.3327, 0.6061], ["Si", 0.3328, 0.6636, 0.607], ["Si", 0.3333, 0.165, 0.6077], ["Si", 0.4978, 0.4991, 0.6065], ["Si", 0.665, 0.8328, 0.6035], ["Si", 0.4982, 0.0012, 0.6075], ["Si", 0.6694, 0.3368, 0.6063], ["Si", 0.8345, 0.6679, 0.6041], ["Si", 0.8306, 0.1655, 0.6037], ["C", 0.1679, 0.6678, 0.5923], ["C", 0.3322, 0.9996, 0.5927], ["C", 0.1664, 0.1657, 0.593], ["C", 0.333, 0.4987, 0.5922], ["C", 0.4977, 0.8332, 0.5926], ["C", 0.4999, 0.3335, 0.5931], ["C", 0.6652, 0.6649, 0.5917], ["C", 0.8312, 0.9998, 0.5908], ["C", 0.665, 0.1677, 0.5922], ["C", 0.8344, 0.5015, 0.591], ["C", 1.0, 0.8357, 0.5925], ["C", 0.0014, 0.3326, 0.5919], ["Si", 0.1675, 0.6675, 0.5504], ["Si", 0.333, 0.9998, 0.5509], ["Si", 0.1668, 0.1663, 0.5507], ["Si", 0.3332, 0.4995, 0.5503], ["Si", 0.4989, 0.8334, 0.5505], ["Si", 0.4996, 0.333, 0.5508], ["Si", 0.666, 0.6657, 0.5499], ["Si", 0.8331, 0.9999, 0.5496], ["Si", 0.6655, 0.1665, 0.5503], ["Si", 0.8332, 0.5002, 0.5497], ["Si", 0.0006, 0.8342, 0.5504], ["Si", 0.0007, 0.3331, 0.5499], ["C", 0.1667, 0.5, 0.5363], ["C", 0.3333, 0.8333, 0.5363], ["C", 0.1667, 1.0, 0.5363], ["C", 0.3333, 0.3333, 0.5363], ["C", 0.5, 0.6667, 0.5363], ["C", 0.5, 0.1667, 0.5363], ["C", 0.6667, 0.5, 0.5363], ["C", 0.8333, 0.8333, 0.5363], ["C", 0.6667, 1.0, 0.5363], ["C", 0.8333, 0.3333, 0.5363], ["C", 0.0, 0.6667, 0.5363], ["C", 0.0, 0.1667, 0.5363], ["Si", 0.1667, 0.5, 0.4945], ["Si", 0.3333, 0.8333, 0.4945], ["Si", 0.1667, 1.0, 0.4945], ["Si", 0.3333, 0.3333, 0.4945], ["Si", 0.5, 0.6667, 0.4945], ["Si", 0.5, 0.1667, 0.4945], ["Si", 0.6667, 0.5, 0.4945], ["Si", 0.8333, 0.8333, 0.4945], ["Si", 0.6667, 1.0, 0.4945], ["Si", 0.8333, 0.3333, 0.4945], ["Si", 0.0, 0.6667, 0.4945], ["Si", 0.0, 0.1667, 0.4945], ["C", 0.1667, 0.6667, 0.4805], ["C", 0.3333, 0.0, 0.4805], ["C", 0.1667, 0.1667, 0.4805], ["C", 0.3333, 0.5, 0.4805], ["C", 0.5, 0.8333, 0.4805], ["C", 0.5, 0.3333, 0.4805], ["C", 0.6667, 0.6667, 0.4805], ["C", 0.8333, 0.0, 0.4805], ["C", 0.6667, 0.1667, 0.4805], ["C", 0.8333, 0.5, 0.4805], ["C", 0.0, 0.8333, 0.4805], ["C", 0.0, 0.3333, 0.4805], ["Si", 0.1667, 0.6667, 0.4388], ["Si", 0.3333, 0.0, 0.4388], ["Si", 0.1667, 0.1667, 0.4388], ["Si", 0.3333, 0.5, 0.4388], ["Si", 0.5, 0.8333, 0.4388], ["Si", 0.5, 0.3333, 0.4388], ["Si", 0.6667, 0.6667, 0.4388], ["Si", 0.8333, 0.0, 0.4388], ["Si", 0.6667, 0.1667, 0.4388], ["Si", 0.8333, 0.5, 0.4388], ["Si", 0.0, 0.8333, 0.4388], ["Si", 0.0, 0.3333, 0.4388], ["C", 1.0, 0.5, 0.425], ["C", 0.1667, 0.8333, 0.425], ["C", 0.0, 0.0, 0.425], ["C", 0.1667, 0.3333, 0.425], ["C", 0.3333, 0.6667, 0.425], ["C", 0.3333, 0.1667, 0.425], ["C", 0.5, 0.5, 0.425], ["C", 0.6667, 0.8333, 0.425], ["C", 0.5, 1.0, 0.425], ["C", 0.6667, 0.3333, 0.425], ["C", 0.8333, 0.6667, 0.425], ["C", 0.8333, 0.1667, 0.425], ["Si", 1.0, 0.5, 0.3831], ["Si", 0.1667, 0.8333, 0.3831], ["Si", 0.0, 0.0, 0.3831], ["Si", 0.1667, 0.3333, 0.3831], ["Si", 0.3333, 0.6667, 0.3831], ["Si", 0.3333, 0.1667, 0.3831], ["Si", 0.5, 0.5, 0.3831], ["Si", 0.6667, 0.8333, 0.3831], ["Si", 0.5, 1.0, 0.3831], ["Si", 0.6667, 0.3333, 0.3831], ["Si", 0.8333, 0.6667, 0.3831], ["Si", 0.8333, 0.1667, 0.3831], ["C", 0.1667, 0.6667, 0.3692], ["C", 0.3333, 0.0, 0.3692], ["C", 0.1667, 0.1667, 0.3692], ["C", 0.3333, 0.5, 0.3692], ["C", 0.5, 0.8333, 0.3692], ["C", 0.5, 0.3333, 0.3692], ["C", 0.6667, 0.6667, 0.3692], ["C", 0.8333, 0.0, 0.3692], ["C", 0.6667, 0.1667, 0.3692], ["C", 0.8333, 0.5, 0.3692], ["C", 0.0, 0.8333, 0.3692], ["C", 0.0, 0.3333, 0.3692], ["H", 0.1667, 0.6667, 0.3456], ["H", 0.3333, 0.0, 0.3456], ["H", 0.1667, 0.1667, 0.3456], ["H", 0.3333, 0.5, 0.3456], ["H", 0.5, 0.8333, 0.3456], ["H", 0.5, 0.3333, 0.3456], ["H", 0.6667, 0.6667, 0.3456], ["H", 0.8333, 0.0, 0.3456], ["H", 0.6667, 0.1667, 0.3456], ["H", 0.8333, 0.5, 0.3456], ["H", 0.0, 0.8333, 0.3456], ["H", 0.0, 0.3333, 0.3456], ["Si", 0.9934, 0.4932, 0.0012], ["Si", 0.169, 0.842, 0.0028], ["Si", 0.9946, 0.9981, 0.9997], ["Si", 0.1688, 0.3351, 0.9976], ["Si", 0.3353, 0.6686, 0.0009], ["Si", 0.335, 0.1652, 0.9972], ["Si", 0.5069, 0.5003, 0.9988], ["Si", 0.6644, 0.8287, 0.0016], ["Si", 0.4994, 0.9968, 0.0001], ["Si", 0.6669, 0.3324, 0.9992], ["Si", 0.8372, 0.6698, 0.001], ["Si", 0.8318, 0.161, 0.9985], ["C", 0.1638, 0.6658, 0.0132], ["C", 0.3373, 0.0035, 0.0146], ["C", 0.167, 0.1665, 0.0116], ["C", 0.3363, 0.5004, 0.0125], ["C", 0.4994, 0.8322, 0.0148], ["C", 0.4999, 0.3311, 0.0127], ["C", 0.6686, 0.6651, 0.0146], ["C", 0.8309, 0.9982, 0.0143], ["C", 0.6679, 0.1659, 0.0128], ["C", 0.8316, 0.4985, 0.0141], ["C", 0.0007, 0.8366, 0.015], ["C", 0.9994, 0.3297, 0.0128], ["Si", 0.1659, 0.6663, 0.0557], ["Si", 0.3346, 0.0016, 0.0558], ["Si", 0.1671, 0.1668, 0.0545], ["Si", 0.3342, 0.4997, 0.0549], ["Si", 0.4998, 0.8332, 0.056], ["Si", 0.4996, 0.3325, 0.0549], ["Si", 0.6667, 0.6659, 0.0558], ["Si", 0.833, 0.0, 0.0557], ["Si", 0.667, 0.1665, 0.0551], ["Si", 0.8324, 0.4993, 0.0557], ["Si", 0.9998, 0.8343, 0.0561], ["Si", 0.9996, 0.3319, 0.0551], ["C", 0.1667, 0.5, 0.0695], ["C", 0.3333, 0.8333, 0.0695], ["C", 0.1667, 1.0, 0.0695], ["C", 0.3333, 0.3333, 0.0695], ["C", 0.5, 0.6667, 0.0695], ["C", 0.5, 0.1667, 0.0695], ["C", 0.6667, 0.5, 0.0695], ["C", 0.8333, 0.8333, 0.0695], ["C", 0.6667, 1.0, 0.0695], ["C", 0.8333, 0.3333, 0.0695], ["C", 0.0, 0.6667, 0.0695], ["C", 0.0, 0.1667, 0.0695], ["Si", 0.1667, 0.5, 0.1113], ["Si", 0.3333, 0.8333, 0.1113], ["Si", 0.1667, 1.0, 0.1113], ["Si", 0.3333, 0.3333, 0.1113], ["Si", 0.5, 0.6667, 0.1113], ["Si", 0.5, 0.1667, 0.1113], ["Si", 0.6667, 0.5, 0.1113], ["Si", 0.8333, 0.8333, 0.1113], ["Si", 0.6667, 1.0, 0.1113], ["Si", 0.8333, 0.3333, 0.1113], ["Si", 0.0, 0.6667, 0.1113], ["Si", 0.0, 0.1667, 0.1113], ["C", 0.1667, 0.6667, 0.1253], ["C", 0.3333, 0.0, 0.1253], ["C", 0.1667, 0.1667, 0.1253], ["C", 0.3333, 0.5, 0.1253], ["C", 0.5, 0.8333, 0.1253], ["C", 0.5, 0.3333, 0.1253], ["C", 0.6667, 0.6667, 0.1253], ["C", 0.8333, 0.0, 0.1253], ["C", 0.6667, 0.1667, 0.1253], ["C", 0.8333, 0.5, 0.1253], ["C", 0.0, 0.8333, 0.1253], ["C", 0.0, 0.3333, 0.1253], ["Si", 0.1667, 0.6667, 0.167], ["Si", 0.3333, 0.0, 0.167], ["Si", 0.1667, 0.1667, 0.167], ["Si", 0.3333, 0.5, 0.167], ["Si", 0.5, 0.8333, 0.167], ["Si", 0.5, 0.3333, 0.167], ["Si", 0.6667, 0.6667, 0.167], ["Si", 0.8333, 0.0, 0.167], ["Si", 0.6667, 0.1667, 0.167], ["Si", 0.8333, 0.5, 0.167], ["Si", 0.0, 0.8333, 0.167], ["Si", 0.0, 0.3333, 0.167], ["C", 1.0, 0.5, 0.1808], ["C", 0.1667, 0.8333, 0.1808], ["C", 0.0, 0.0, 0.1808], ["C", 0.1667, 0.3333, 0.1808], ["C", 0.3333, 0.6667, 0.1808], ["C", 0.3333, 0.1667, 0.1808], ["C", 0.5, 0.5, 0.1808], ["C", 0.6667, 0.8333, 0.1808], ["C", 0.5, 1.0, 0.1808], ["C", 0.6667, 0.3333, 0.1808], ["C", 0.8333, 0.6667, 0.1808], ["C", 0.8333, 0.1667, 0.1808], ["Si", 1.0, 0.5, 0.2226], ["Si", 0.1667, 0.8333, 0.2226], ["Si", 0.0, 0.0, 0.2226], ["Si", 0.1667, 0.3333, 0.2226], ["Si", 0.3333, 0.6667, 0.2226], ["Si", 0.3333, 0.1667, 0.2226], ["Si", 0.5, 0.5, 0.2226], ["Si", 0.6667, 0.8333, 0.2226], ["Si", 0.5, 1.0, 0.2226], ["Si", 0.6667, 0.3333, 0.2226], ["Si", 0.8333, 0.6667, 0.2226], ["Si", 0.8333, 0.1667, 0.2226], ["C", 0.1667, 0.6667, 0.2366], ["C", 0.3333, 0.0, 0.2366], ["C", 0.1667, 0.1667, 0.2366], ["C", 0.3333, 0.5, 0.2366], ["C", 0.5, 0.8333, 0.2366], ["C", 0.5, 0.3333, 0.2366], ["C", 0.6667, 0.6667, 0.2366], ["C", 0.8333, 0.0, 0.2366], ["C", 0.6667, 0.1667, 0.2366], ["C", 0.8333, 0.5, 0.2366], ["C", 0.0, 0.8333, 0.2366], ["C", 0.0, 0.3333, 0.2366], ["H", 0.1667, 0.6667, 0.2602], ["H", 0.3333, 0.0, 0.2602], ["H", 0.1667, 0.1667, 0.2602], ["H", 0.3333, 0.5, 0.2602], ["H", 0.5, 0.8333, 0.2602], ["H", 0.5, 0.3333, 0.2602], ["H", 0.6667, 0.6667, 0.2602], ["H", 0.8333, 0.0, 0.2602], ["H", 0.6667, 0.1667, 0.2602], ["H", 0.8333, 0.5, 0.2602], ["H", 0.0, 0.8333, 0.2602], ["H", 0.0, 0.3333, 0.2602], ["La", 0.3253, 0.8249, 0.6758], ["O", 0.9496, 0.1606, 0.6939], ["La", 0.3111, 0.349, 0.7557], ["O", 0.3365, 0.1538, 0.9608], ["O", 0.5566, 0.4525, 0.7691], ["O", 0.5058, 0.0464, 0.8733], ["Hf", 0.3745, 0.3311, 0.8654], ["O", 0.7002, 0.8802, 0.8475], ["O", 0.4983, 0.5111, 0.6434], ["O", 0.3448, 0.3217, 0.6956], ["La", 0.5335, 0.7874, 0.7427], ["La", 0.095, 0.6361, 0.8742], ["O", 0.8968, 0.8461, 0.8095], ["O", 0.8319, 0.1472, 0.9615], ["Hf", 0.5692, 0.8877, 0.8756], ["Hf", 0.3389, 0.4945, 0.6803], ["O", 0.1605, 0.8284, 0.6434], ["O", 0.6062, 0.7809, 0.9085], ["O", 0.0064, 0.1601, 0.809], ["La", 0.7507, 0.5303, 0.929], ["O", 0.3671, 0.7412, 0.8598], ["La", 0.7982, 0.6052, 0.7398], ["O", 0.8539, 0.6772, 0.9653], ["Hf", 0.2464, 0.9554, 0.7456], ["O", 0.8475, 0.3511, 0.6907], ["O", 0.6864, 0.3539, 0.6422], ["Hf", 0.975, 0.3224, 0.7988], ["O", 0.7721, 0.2479, 0.8139], ["O", 0.2253, 0.1206, 0.8644], ["O", 0.3261, 0.676, 0.9644], ["La", 0.9706, 0.9913, 0.8507], ["O", 0.469, 0.7022, 0.7916], ["O", 0.7087, 0.0636, 0.9077], ["O", 0.0871, 0.8324, 0.8516], ["O", 0.1525, 0.4953, 0.6886], ["O", 0.9975, 0.6515, 0.7025], ["O", 0.9629, 0.2819, 0.7526], ["O", 0.7232, 0.0189, 0.7549], ["O", 0.816, 0.8459, 0.6916], ["O", 0.9932, 0.4911, 0.6401], ["La", 0.7047, 0.3241, 0.8575], ["O", 0.5436, 0.38, 0.8933], ["O", 0.4969, 0.0039, 0.6436], ["O", 0.9451, 0.0164, 0.9061], ["O", 0.6737, 0.3354, 0.9624], ["O", 0.9783, 0.007, 0.6424], ["La", 0.5525, 0.1436, 0.9289], ["O", 0.2514, 0.3556, 0.8973], ["O", 0.517, 0.6835, 0.6902], ["O", 0.4811, 0.2587, 0.8339], ["O", 0.6731, 0.8309, 0.6401], ["La", 0.6419, 0.6575, 0.813], ["O", 0.7678, 0.5332, 0.8311], ["Hf", 0.7813, 0.1793, 0.7265], ["La", 0.9293, 0.9881, 0.7673], ["O", 0.6947, 0.5179, 0.6912], ["O", 0.1706, 0.3473, 0.9613], ["O", 0.1712, 0.3368, 0.6436], ["Hf", 0.2985, 0.6121, 0.8183], ["O", 0.1914, 0.4657, 0.7839], ["O", 0.6372, 0.241, 0.733], ["Hf", 0.877, 0.5376, 0.6702], ["O", 0.8299, 0.6624, 0.641], ["Hf", 0.7738, 0.9551, 0.9344], ["La", 0.9938, 0.6867, 0.8065], ["La", 0.0117, 0.3117, 0.9231], ["O", 0.3306, 0.5283, 0.728], ["O", 0.3645, 0.0683, 0.7794], ["O", 0.3954, 0.4936, 0.8378], ["O", 0.8991, 0.4927, 0.77], ["La", 0.1376, 0.0033, 0.9289], ["O", 0.4982, 0.9908, 0.964], ["O", 0.3158, 0.0216, 0.7016], ["O", 0.1751, 0.8562, 0.9667], ["O", 0.1813, 0.5675, 0.9149], ["O", 0.3345, 0.1657, 0.6437], ["O", 0.7279, 0.7549, 0.7591], ["La", 0.3295, 0.9947, 0.8361], ["O", 0.3322, 0.6525, 0.643], ["O", 0.0642, 0.4799, 0.8322], ["O", 0.988, 0.49, 0.9639], ["Hf", 0.1443, 0.6728, 0.9476], ["O", 0.8357, 0.1648, 0.6404], ["La", 0.5294, 0.2357, 0.6817], ["La", 0.1483, 0.0822, 0.6815], ["Hf", 0.6729, 0.671, 0.6684], ["O", 0.6572, 0.82, 0.966], ["O", 0.0458, 0.811, 0.7584], ["Hf", 0.9984, 0.3302, 0.6664], ["O", 0.0714, 0.7532, 0.9155], ["O", 0.5247, 0.5038, 0.9628], ["O", 0.6485, 0.0142, 0.6967], ["O", 0.8673, 0.4247, 0.8993], ["O", 0.1592, 0.0942, 0.7392], ["O", 0.3085, 0.8037, 0.7332], ["Hf", 0.7836, 0.9932, 0.6704], ["La", 0.1177, 0.5564, 0.7391], ["O", 0.9735, 0.9892, 0.9634], ["La", 0.3985, 0.5524, 0.9286], ["La", 0.6057, 0.276, 0.784], ["O", 0.2399, 0.7601, 0.8078]]}, "definitions": "The barrier for holes is the channel's valence edge less the insulator's, and that for electrons is the insulator's conduction edge less the channel's. By our own rule, the glass's valence edge passes over one filled level for every 20 anions, which in oxides usually puts it 0.2 to 0.7 eV under the highest, and with nitrogen can put it further. Its conduction edge passes over up to as many empty levels that are spread over fewer than ten atoms.", "run_times": ["r²SCAN and HSE06 on the channel's crystal (8 atoms): 8 s on 16 vCPUs (Intel Xeon).", "melt, quench and vibrations of the glass with PET-MAD, 6 runs (100 atoms): 1,805 to 3,463 s each on 4 vCPUs (AMD EPYC).", "r²SCAN relaxation of the glass in the DFT code, 6 runs (100 atoms): 272 to 474 s each on 16 vCPUs (AMD EPYC, Intel Xeon).", "levels of the glass in the DFT code, once with HSE06 and twice with dielectric-dependent PBE0, 6 runs (100 atoms): 453 to 999 s each on 16 vCPUs (AMD EPYC, Intel Xeon).", "melt and quench of the insulator on the channel with PET-MAD, 10 runs (269 atoms): 678 to 1,747 s each on 16 vCPUs (AMD EPYC, Intel Xeon).", "r²SCAN relaxation of the stack in the DFT code, 10 runs (365 atoms): 218 to 701 s each on 16 vCPUs (AMD EPYC, Intel Xeon)."]}